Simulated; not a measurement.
{"fragment": "SiHCl", "formula": "SiHCl", "face": "C49-TiSi₂(021)", "about": "Part of a network of reactions for the thermal atomic layer deposition of TiSi2 on itself. The slab was cut from the crystal at rev-vdW-DF2's lattice (a = 3.537, b = 13.585, c = 3.572 Å), and is 8.6 Å thick, with its lowest 56% of atoms held and Si outermost. In rev-vdW-DF2 it had the lowest surface energy, by only 0.1%, of 34 endings of 9 low-index faces that aren't polar, each in its smallest cell, at chemical potentials midway between those of the film's equilibria with its two neighbouring solids. In rev-vdW-DF2's tests of this slab with Cl, CO and an adatom, a finer k-mesh than the energies' moved an energy of adsorption by up to 0.010 eV (0.7%), a wider cell (where the site was the same) by 0.01 eV (0.8%), and more held layers by 0.04 eV (3.3%), where the percentages are of those energies' mean size. By rev-vdW-DF2's static energies this ending would take up more Si even at the film's Si-poor limit, so a lone fragment here binds to a face that would probably be partly covered. The solid TiSi2 of a cycle's reactions is the usual form, against which this one's static energy is -0.015 eV an atom in rev-vdW-DF2. The film is taken to be this form of the crystal, though it may grow in another, or be amorphous.", "method": "Plane-wave PAW DFT. rev-vdW-DF2 made the structures and vibrations, from starts that learned potentials proposed, and r²SCAN+rVV10, optB88-vdW and RPBE are single points on those structures. optB88-vdW is close kin to rev-vdW-DF2, so their agreement shows little, and RPBE has no dispersion, so it binds large fragments too weakly. A star marks what is adsorbed. Each fragment is alone in its cell on a clean face, where a film that grows is crowded and rough. Energies are electronic, with no zero-point energy unless they say so. The slab is Ti30Si60, with its lowest 50 atoms held, in a cell of 1.36 nm² by 25 Å, with a dipole correction. Its k-mesh is 2×2 shifted for structures and 3×3 for energies, which are extrapolated from a Gaussian smearing of 0.2 eV. Each energy had a search for lower electronic states. rev-vdW-DF2's also tested for a magnet, and the other methods have spin only where it found one. Free molecules and solids were relaxed in rev-vdW-DF2 too, in cells and meshes of their own, and each method has one cutoff for them and the slab. Atoms count as bonded within 1.22 times the sum of their covalent radii plus 0.1 Å, and hollows of different stacking aren't told apart. Wavenumbers are with the slab held still, so by the reduced mass the stretch of a bond to one of its atoms is too low, by up to about half where that atom is much the lighter.", "search": "The learned potential PET-MAD relaxed 40 starts, which were made by docking it at random sites. It then tried 16 changes to the lowest. Another learned potential relaxed 96 more starts. DFT relaxed 5 of the proposed structures.", "known_errors": ["Against 9 binding energies of H, O and small molecules on Ru, Rh and Ir, derived from measurements, the mean absolute error was 0.33 eV (29% of the mean size) in rev-vdW-DF2, 0.49 (43%) in r²SCAN+rVV10, 0.33 (29%) in optB88-vdW and 0.29 (25%) in RPBE. In rev-vdW-DF2, all of them were too strong. RPBE's error is mostly that of NH₃ and two alkanes, which it binds too weakly or not at all. In rev-vdW-DF2, 7 differences between them of over 0.2 eV (0.61 on average) were 25% off, and 100% had the right sign. So rev-vdW-DF2 missed our pass mark (0.2 eV and 25%, with differences under 50% off and 85% right in sign). Trends between faces are barely tested. No measured case had a halogen, a precursor or a large ligand, or was on Mo or a compound.", "A random 75 early fragments were searched again, about three times as hard and from another seed. In rev-vdW-DF2 that found a state over 0.1 eV lower (3% of a mean formation energy) in 6 of them, by at most 0.8 eV. The larger ones among them had had about 50 to 65 starts on PET-MAD, where later ones have 112."], "first_starts_that_became_something_else_on_PET-MAD": {"SiH* + Cl*": 13, "Cl* + H* + Si*": 2, "SiCl* + H*": 1}, "formation_energy_eV": {"reaction": "SiH4(g) + HCl(g) → SiHCl* + 2 H2(g)", "rev-vdW-DF2": -1.48, "r²SCAN+rVV10": -1.6, "optB88-vdW": -1.45, "RPBE": -0.95, "range": "0.65 eV, 47% of their mean size (0.15 eV without RPBE)", "signs": "agree"}, "in_rev-vdW-DF2": {"bonded": "Si to 2 Si", "bonds_to_the_slab_Å": {"Si1–Si(s)": [2.4, 2.4]}, "own_bonds_Å": {"Si1–H2": 1.5, "Si1–Cl3": 2.1}, "bader_charge_e": -0.05, "bader_charges_e": {"Si1": 1.32, "H2": -0.62, "Cl3": -0.74}, "work_function_eV": {"clean": 4.95, "with_it": 4.99}, "largest_move_of_a_slab_atom_Å": 0.11, "wavenumbers_cm-1": "49 64 114 252 255 475 556 721 2115", "poses_and_their_eV_above_it_on_the_structures_mesh": [["Si to 2 Si", 0.0], ["Si to 2 Si", 0.07], ["Si to 2 Si and 1 Ti", 0.08], ["Si to 1 Si and 2 Ti; H to 1 Ti", 0.2], ["Si to 1 Si and 1 Ti; Cl to 1 Ti", 0.27]], "structure_Å": "Si1 0.00 0.00 1.31; H2 0.79 0.91 2.20; Cl3 -1.04 -1.20 2.68; Si(s) -1.43 0.99 -0.34; Si(s) 1.18 -1.27 -0.34"}, "run_times": ["a search for a fragment's poses with the learned potential PET-MAD (93 atoms): 180 s on 16 vCPUs (AMD EPYC).", "relaxations with a learned potential, and not DFT (93 atoms): 14 s on one shared H100.", "rev-vdW-DF2 relaxation of a slab, 6 runs (90 to 93 atoms): 52 to 163 s each on 16 vCPUs (AMD EPYC, Intel Xeon).", "rev-vdW-DF2 single point on a slab, with a search for lower electronic states, 3 runs (90 to 93 atoms): 31 to 420 s each on 16 vCPUs (AMD EPYC, Intel Xeon).", "r²SCAN+rVV10 single point on a slab, with a search for lower electronic states, 2 runs (90 to 93 atoms): 119 to 124 s each on 16 vCPUs (AMD EPYC).", "optB88-vdW single point on a slab, with a search for lower electronic states, 2 runs (90 to 93 atoms): 33 to 105 s each on 16 vCPUs (AMD EPYC, Intel Xeon).", "RPBE single point on a slab, with a search for lower electronic states, 2 runs (90 to 93 atoms): 44 to 104 s each on 16 vCPUs (AMD EPYC, Intel Xeon).", "rev-vdW-DF2 force constants of an adsorbate by finite differences in the DFT code (93 atoms): 541 s on 16 vCPUs (Intel Xeon)."]}